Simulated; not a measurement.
{"formula": "Pd2InS3", "space_group": "P-3m1", "property": "Bader charges", "method": {"name": "r²SCAN, with Bader's analysis of the density", "program": "our DFT code", "known_error": "In our tests on over 100 crystals, our DFT code's and VASP's mean charges of an element differed by 0.01 e in the median, and by about 0.3 e at most, in perchlorates, where our DFT code's match a calculation with all the electrons."}, "notes": ["Sites are numbered by element in the order of the structure's list, and are given only where an element's atoms differ by 0.05 e or more.", "A Bader charge is not an oxidation state: in a salt it's usually smaller, and in an alloy it also counts how the atoms share the space.", "Our own script averages the atoms' charges, and gives any maximum of the density on a bond between two like atoms of a non-metal or metalloid to those atoms.", "Electrons between the atoms, as in an electride, count as an atom's unless the density has a maximum there."], "structure": {"cell": {"a": 7.191, "c": 5.098}, "sites": [["Pd", "1a", 0, 0, 0], ["Pd", "3e", 0.5, 0, 0], ["In", "2d", "1/3", "2/3", 0.3901], ["S", "6i", 0.1739, 0.8261, 0.7617]], "relaxed_in": "r²SCAN", "starting_structure": "a calculated one from the Open Quantum Materials Database"}, "values": {"mean_charges_e": {"Pd": 0.31, "In": 0.94, "S": -0.52}, "charges_of_unlike_sites_e": {"Pd1": 0.51, "Pd2": 0.24}, "mean_basin_volumes_Å3": {"Pd": 16.3, "In": 19.5, "S": 20.7}}, "ground_state": {"method": "r²SCAN", "program": "our DFT code", "energy_above_hull_meV_per_atom": 125, "magnetic_order": "none"}, "run_times": {"this_property": ["Our DFT code, r²SCAN single point with Bader charges (12 atoms, 480 k-points): 16 s on 4 vCPUs (AMD EPYC)."]}}